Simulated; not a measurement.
{"formula": "Cu2NiV3(PO4)6", "space_group": "P1", "property": "band gap and magnetic moments under pressure", "method": {"name": "r²SCAN+U (U = 2.4 eV on Ni and 1 eV on V), from cells of slightly less and more volume with the shape and atoms relaxed, at 0 K", "program": "dft", "known_error": "In our tests of r²SCAN on nine mostly stiff crystals without moments, the gap's dE/d ln V was on average 1.0 eV from the measured one and its dE/dP 7 meV per GPa, though a soft crystal's error per GPa can be many times that, and those tests say nothing of a magnet's slopes."}, "notes": ["The remaining notes are on the crystal's structure and ground state.", "r²SCAN binds monovalent Cu in oxides too weakly against divalent Cu and the metal, by about 0.1 eV for each Cu atom in our test against measurement. So it makes Cu₂O unstable against CuO and Cu, though the real one is stable.", "r²SCAN+U can choose the wrong magnetic order, or give one to a crystal that really has none.", "With a U, an order of the d orbitals can distort a crystal far more than it really does."], "caution": "The crystal's structure or ground state is in some doubt; see the notes after the results.", "structure": {"cell": {"a": 8.217, "b": 8.256, "c": 8.513, "alpha": 92.46, "beta": 117.81, "gamma": 118.17}, "sites": [["Cu", "1a", 0, 0, 0], ["Cu", "1a", 0.0042, 0.5032, 0.5056], ["Ni", "1a", 0.7255, 0.1405, 0.8647], ["V", "1a", 0.293, 0.8634, 0.1483], ["V", "1a", 0.2954, 0.3609, 0.6519], ["V", "1a", 0.7235, 0.649, 0.364], ["P", "1a", 0.2183, 0.9573, 0.7587], ["P", "1a", 0.2225, 0.4537, 0.9729], ["P", "1a", 0.4922, 0.7497, 0.5405], ["P", "1a", 0.5272, 0.2533, 0.4728], ["P", "1a", 0.7963, 0.5526, 0.0397], ["P", "1a", 0.8034, 0.0487, 0.2599], ["O", "1a", 0.024, 0.7559, 0.5951], ["O", "1a", 0.055, 0.2584, 0.9654], ["O", "1a", 0.182, 0.9541, 0.924], ["O", "1a", 0.1877, 0.4364, 0.7766], ["O", "1a", 0.1948, 0.6218, 0.0105], ["O", "1a", 0.1997, 0.1226, 0.6946], ["O", "1a", 0.3091, 0.5888, 0.5616], ["O", "1a", 0.3399, 0.0883, 0.2797], ["O", "1a", 0.373, 0.809, 0.3799], ["O", "1a", 0.3999, 0.3219, 0.5144], ["O", "1a", 0.4274, 0.9756, 0.8142], ["O", "1a", 0.4522, 0.5104, 0.1238], ["O", "1a", 0.5758, 0.0104, 0.1916], ["O", "1a", 0.5758, 0.5152, 0.8806], ["O", "1a", 0.5912, 0.6588, 0.4813], ["O", "1a", 0.6536, 0.2019, 0.6275], ["O", "1a", 0.6843, 0.9062, 0.7277], ["O", "1a", 0.6936, 0.4117, 0.4344], ["O", "1a", 0.8263, 0.8966, 0.3456], ["O", "1a", 0.8285, 0.3937, 0.0155], ["O", "1a", 0.8331, 0.5914, 0.2374], ["O", "1a", 0.8406, 0.0452, 0.1009], ["O", "1a", 0.9763, 0.7544, 0.0547], ["O", "1a", 0.9782, 0.2503, 0.4223]], "relaxed_in": "r²SCAN+U (U = 2.4 eV on Ni and 1 eV on V)", "starting_structure": "a calculated one from the Materials Project"}, "values": {"gap_slope_with_pressure_meV_per_GPa": 11.9, "gap_slope_with_log_volume_eV": -1.56, "least_direct_gap_slope_with_log_volume_eV": -1.71, "log_moment_slope_with_log_volume": 0.19, "hydrostatic_bulk_modulus_GPa": 131}, "ground_state": {"method": "r²SCAN+U", "program": "dft", "energy_above_hull_meV_per_atom": 52, "band_gap_eV": 0.2, "magnetic_order": "ferrimagnetic", "kind_of_order_is_decided_in_this_method": false}, "notes_on_the_results": {"notes": ["With 1% less and more volume (steps of 0.01 in ln V), and the shape and atoms relaxed, in the same magnetic order, the pressure changes by +1.33 and −1.29 GPa, which is a bulk modulus of 131 GPa. Each 1% of volume changes a by 0.32%, b by 0.34% and c by 0.30%, and the angles too.", "The r²SCAN+U gap changes by +16 meV when squeezed and by −15 meV when stretched, so dE/d ln V is −1.56 eV and dE/dP is 11.9 meV per GPa.", "The least direct gap changes by +17 meV when squeezed and by −17 meV when stretched, so its dE/d ln V is −1.71 eV and its dE/dP is 13.1 meV per GPa.", "The integral of the spin density's size, which is 0.21 μB per atom, changes by −0.19% when squeezed and by +0.20% when stretched, so d ln m/d ln V is 0.19. The net moment doesn't change.", "The remaining notes are on the crystal's structure and ground state.", "The crystal's relaxation began in space group R3 with 36 atoms in the primitive cell, and didn't keep that symmetry.", "The magnetic order is undecided, since the lowest states are too close to rank with confidence.", "The crystal has moments on Cu, which has no U, and in our tests on such compounds so narrow a gap in r²SCAN+U was typically a seventh of HSE06's."]}, "run_times": {"this_property": ["r²SCAN+U relaxation in a fixed cell, 11 runs (36 atoms, 120 k-points, spin-polarised): from 5.8 min (4 steps) to 12 min (8 steps) on 16 vCPUs (AMD EPYC), summing to 98 min.", "r²SCAN+U single point with band energies, 3 runs (36 atoms, 120 k-points, spin-polarised): from 4.3 min (bands at 199 k-points) to 4.8 min (bands at 231 k-points) on 16 vCPUs (AMD EPYC), summing to 14 min.", "Together these used 30 vCPU-hours."]}}